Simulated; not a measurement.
{"material": "amorphous Ge₄₈Se₅₂", "family": "selector and phase-change alloys", "design": {"base": "Ge", "second": "Se", "second_percent": 52, "third": null, "third_percent": 0, "fourth": null, "fourth_percent": 0}, "nominal_atomic_percent": {"Ge": 48.0, "Se": 52.0}, "method": "One cell of this glass, which learned potentials quenched from the melt and DFT then relaxed. One cell's values scatter about the glass's. The melts were cooled under a load, which was chosen to bring six trial glasses near their measured densities. So fast a quench leaves more disorder than a real glass has, and the composition may really crystallise or unmix. VASP then calculated the cells in r²SCAN+rVV10 at one k-point, without spin. A cell counts as relaxed if no force is over 0.15 eV/Å. A learned potential proposes how the ions follow a strain or a field, and directions in which it slides are pinned. That can leave one cell's modulus a fifth too high. The moduli are Voigt's averages, an upper bound. Neighbours are counted within 0.4 Å of the sum of their covalent radii but not across four-membered rings, and their means are over the atoms. The mean bond length averages each kind of bond's median. The formation energy is from the elements' crystals and molecules, whose runs had their own cutoff and k-meshes, with no correction. The electrons' responses are plain r²SCAN's. The spectrum is of independent electrons on a finer mesh, with the empty bands raised by HSE06's shift. Tauc's line is fitted where α is 100,000 to 400,000 per cm. The index is at 1550 nm, from that spectrum alone. The index leaves out the defects' absorption, below the Tauc gap or under 0.25 eV in r²SCAN. A nearly gapless cell's index can be a fifth from the others'.", "check_against_measurements": {"summary": "Against measurements on chalcogenide films and glasses, this method's mean error, and its root-mean-square error in a change, were: density 3% low and 4% (32 cases, and 1 with no value); Young's modulus 14% low and 20% (32 cases); index 7% high and 11% (18 cases); dielectric constant κ 4% high and 24% (8 cases, and 2 with no value); Tauc gap 22% low and 29% (27 cases). Over amorphous materials of all sorts, they were 1% high and 2% for 50 bond lengths, and 1% high and 13% for 53 coordination numbers. Between like materials the Tauc gap did no better than predicting no change. There were too few cases to judge dielectric constant κ. No formation energy or thermal conductivity was compared.", "properties": {"density": {"bar": "met", "least_change_taken_as_resolved": "10%"}, "Young's modulus": {"bar": "missed, with an error in a change of 20%, against a bar of 13% and 44% for predicting no change", "least_change_taken_as_resolved": "22%"}, "refractive index": {"bar": "missed, with an error in a change of 11%, against a bar of 3.5% and 22% for predicting no change", "least_change_taken_as_resolved": "13%"}, "mean bond length": {"bar": "missed, with an error in a change of 2.7% among films, against a bar of 2% and 22% for predicting no change", "least_change_taken_as_resolved": "4%"}, "mean coordination number": {"bar": "missed, with an error in a change of 13% (15% among films), against a bar of 10% and 69% for predicting no change", "least_change_taken_as_resolved": "17%"}}, "failed": {"Tauc gap, between like materials": "an error in a change of 29%, against a bar of 9% and 24% for predicting no change"}}, "atoms_in_the_cell": {"Ge": 48, "Se": 52}, "density_g_per_cm3": 4.736, "youngs_modulus_gpa": 29.491, "mean_coordination": 2.96, "mean_bond_length_angstrom": 2.48, "formation_energy_ev_per_atom": -0.139, "static_dielectric_constant": 17.915, "refractive_index": 3.285, "tauc_gap_ev": 1.1, "bulk_modulus_gpa": 21.997, "shear_modulus_gpa": 11.551, "electronic_dielectric_constant": 9.726, "hse06_gap_between_levels_at_gamma_ev": 1.051, "failures": [], "structure_from_the_learned_potential": {"cubic_cell_side_angstrom": 13.872, "positions_angstrom": {"Ge": [[11.646, 10.565, 0.563], [3.13, 9.428, 3.471], [13.273, 5.129, 8.014], [13.108, 9.593, 2.328], [9.299, 3.42, 3.42], [5.9, 2.099, 6.604], [1.582, 3.475, 0.906], [9.876, 5.735, 8.184], [5.714, 4.256, 7.871], [11.91, 5.535, 4.559], [12.831, 0.624, 0.851], [3.178, 12.623, 9.43], [4.643, 10.606, 12.067], [9.05, 9.266, 10.606], [4.127, 5.97, 1.549], [9.245, 9.908, 1.249], [9.948, 3.369, 7.158], [13.573, 5.148, 1.386], [4.039, 8.949, 6.973], [7.846, 7.156, 7.892], [8.203, 2.019, 10.435], [5.926, 11.134, 4.963], [9.304, 1.391, 0.037], [11.771, 8.14, 9.613], [6.807, 6.538, 11.657], [2.47, 11.942, 5.907], [11.142, 13.539, 8.14], [2.551, 13.867, 13.38], [13.497, 7.555, 12.523], [6.233, 8.794, 12.929], [8.302, 0.266, 5.656], [7.58, 4.599, 1.875], [12.763, 12.787, 3.99], [6.435, 3.325, 0.042], [11.626, 0.183, 11.43], [1.787, 5.982, 7.188], [2.387, 2.786, 7.035], [4.533, 3.742, 12.288], [4.895, 0.356, 12.474], [0.597, 7.417, 1.979], [12.355, 4.284, 10.325], [7.742, 7.813, 2.589], [5.987, 11.684, 1.327], [10.997, 11.259, 4.864], [1.254, 11.0, 11.925], [8.9, 10.982, 7.307], [8.378, 11.793, 4.882], [13.61, 0.058, 7.478]], "Se": [[1.495, 13.416, 11.17], [0.259, 0.485, 5.16], [0.226, 7.38, 10.271], [10.524, 6.054, 10.51], [9.417, 5.468, 4.731], [0.798, 1.931, 8.575], [8.338, 11.999, 2.212], [8.562, 6.432, 0.729], [11.289, 0.125, 2.533], [1.062, 11.937, 8.017], [6.083, 6.162, 6.582], [11.463, 9.071, 3.974], [3.583, 3.607, 2.131], [2.498, 6.93, 3.365], [11.383, 11.005, 7.219], [0.603, 11.477, 2.913], [3.802, 1.091, 6.163], [3.15, 10.143, 10.22], [4.852, 11.424, 7.119], [4.391, 5.947, 11.506], [1.845, 4.302, 5.357], [12.268, 5.716, 13.374], [9.318, 13.64, 12.083], [6.415, 0.976, 0.458], [6.733, 8.255, 9.74], [12.933, 12.447, 13.423], [12.292, 3.681, 6.291], [0.923, 1.383, 1.929], [11.855, 7.081, 7.327], [5.978, 5.762, 3.236], [11.96, 9.391, 12.385], [11.986, 2.121, 13.125], [8.15, 10.293, 12.818], [5.29, 8.819, 4.681], [5.134, 1.993, 10.724], [12.08, 3.853, 2.661], [5.708, 9.06, 1.404], [5.826, 12.488, 11.17], [8.518, 3.427, 12.567], [7.376, 4.373, 9.498], [7.214, 0.504, 7.789], [10.615, 0.689, 5.895], [3.366, 4.296, 8.67], [8.602, 11.43, 9.598], [3.055, 11.329, 13.75], [1.621, 7.866, 13.727], [7.126, 2.059, 4.497], [10.724, 2.466, 9.483], [8.408, 8.835, 6.324], [4.748, 12.401, 3.376], [1.903, 9.491, 5.696], [2.204, 3.07, 12.486]]}}, "structure_relaxed_by_dft": {"cubic_cell_side_angstrom": 13.859, "positions_angstrom": {"Ge": [[11.68, 10.504, 0.61], [3.114, 9.441, 3.508], [13.297, 5.138, 8.032], [13.119, 9.503, 2.377], [9.227, 3.289, 3.331], [5.859, 2.133, 6.576], [1.623, 3.428, 0.935], [9.976, 5.784, 8.19], [5.699, 4.258, 7.902], [11.925, 5.451, 4.54], [12.878, 0.518, 0.763], [3.156, 12.656, 9.434], [4.619, 10.561, 11.966], [9.055, 9.326, 10.642], [4.18, 5.993, 1.533], [9.225, 9.847, 1.234], [9.92, 3.502, 7.004], [13.579, 5.079, 1.41], [4.096, 8.957, 7.03], [7.875, 7.133, 7.961], [8.192, 2.033, 10.465], [5.924, 11.131, 4.962], [9.447, 1.442, 0.017], [11.833, 8.179, 9.601], [6.806, 6.527, 11.651], [2.415, 11.924, 5.942], [11.077, 13.558, 8.096], [2.578, 13.789, 13.43], [13.47, 7.542, 12.54], [6.222, 8.795, 12.911], [8.292, 0.262, 5.629], [7.572, 4.599, 1.85], [12.737, 12.723, 3.936], [6.458, 3.345, 13.852], [11.546, 0.457, 11.085], [1.832, 5.99, 7.148], [2.335, 2.782, 6.988], [4.521, 3.769, 12.263], [4.889, 0.334, 12.481], [0.614, 7.35, 2.029], [12.413, 4.327, 10.364], [7.714, 7.871, 2.608], [5.917, 11.71, 1.34], [10.972, 11.24, 4.842], [1.182, 10.968, 11.881], [8.869, 10.942, 7.283], [8.366, 11.801, 4.822], [13.55, 0.022, 7.475]], "Se": [[1.478, 13.41, 11.213], [0.203, 0.439, 5.158], [0.265, 7.338, 10.296], [10.554, 6.089, 10.526], [9.406, 5.236, 4.831], [0.812, 1.863, 8.57], [8.296, 11.976, 2.225], [8.629, 6.469, 0.806], [11.276, 0.022, 2.417], [0.981, 11.887, 8.056], [6.071, 6.194, 6.646], [11.447, 9.036, 4.029], [3.626, 3.619, 2.148], [2.558, 6.928, 3.386], [11.354, 11.047, 7.212], [0.631, 11.419, 2.926], [3.767, 1.133, 6.058], [3.111, 10.136, 10.128], [4.905, 11.444, 7.126], [4.364, 5.979, 11.466], [1.814, 4.314, 5.298], [12.206, 5.767, 13.474], [9.356, 13.686, 12.035], [6.425, 0.984, 0.435], [6.751, 8.299, 9.788], [12.978, 12.312, 13.374], [12.341, 3.644, 6.296], [0.907, 1.361, 1.963], [11.942, 7.132, 7.298], [6.006, 5.767, 3.264], [11.793, 9.27, 12.415], [12.04, 2.123, 13.086], [8.11, 10.379, 12.844], [5.289, 8.821, 4.691], [5.076, 1.977, 10.715], [12.038, 3.785, 2.654], [5.669, 9.086, 1.402], [5.779, 12.469, 11.087], [8.581, 3.491, 12.549], [7.356, 4.407, 9.55], [7.16, 0.496, 7.735], [10.585, 0.752, 5.838], [3.329, 4.252, 8.653], [8.527, 11.469, 9.544], [3.039, 11.256, 13.694], [1.605, 7.884, 13.748], [7.093, 2.026, 4.442], [10.715, 2.506, 9.606], [8.366, 8.803, 6.331], [4.684, 12.393, 3.4], [1.909, 9.456, 5.768], [2.186, 3.089, 12.495]]}}, "run_times": ["melt and quench on a learned NEP in LAMMPS, and an anneal on PET-MAD-S 1.6, 6 runs (100 atoms): 841 to 1,242 s each on 4 vCPUs (AMD EPYC, Intel Xeon).", "r²SCAN+rVV10 relaxation in VASP, 6 runs (100 atoms): 510 to 1,017 s each on 16 vCPUs (AMD EPYC, Intel Xeon).", "r²SCAN response to a field in VASP, 3 runs (100 atoms): 1,156 to 1,528 s each on 16 vCPUs (AMD EPYC, Intel Xeon).", "r²SCAN+rVV10 force constants in VASP, 3 runs (100 atoms): 444 to 748 s each on 16 vCPUs (AMD EPYC).", "r²SCAN+rVV10 elastic constants in VASP, 6 runs (100 atoms): 583 to 904 s each on 16 vCPUs (AMD EPYC, Intel Xeon).", "HSE06 levels in VASP, 4 runs (100 atoms): 135 to 229 s each on 16 vCPUs (AMD EPYC, Intel Xeon).", "r²SCAN optical spectrum in VASP, 4 runs (100 atoms): 331 to 587 s each on 16 vCPUs (AMD EPYC, Intel Xeon).", "r²SCAN response to a field in VASP, with no result: 46 s on 16 vCPUs (Intel Xeon)."]}